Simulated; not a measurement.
{"formula": "InSbSe", "space_group": "Cm", "property": "relaxed structure and formation energy", "method": {"name": "r²SCAN+rVV10", "program": "dft", "known_error": "On layered crystals in our tests, it missed measured formation enthalpies by 0.08 eV per atom and volumes by 1.9% on average. Its competing phases and elements may have used any of our builds. Put on one zero, their energies agreed within 0.13 meV per atom in nine of ten, but about one magnetic run in fifty ended in another state."}, "notes": ["A learned potential took the relaxation's first steps, and DFT finished it. No distortion of lower symmetry was looked for, except any that an order of spins or orbitals brings, so the crystal may be unstable against one.", "The values with spin–orbit coupling rest on a further run, with no atom moved. All the others leave it out.", "The hull is built from a list of measured and predicted phases of these elements, in the same method. Most of those were relaxed by a learned potential and then loosely by DFT, which in a few left the potential's cell as it was.", "A label such as In1 counts that element's sites, in the structure's order.", "The formation energy is relative to fcc In, rhombohedral Sb and trigonal Se.", "Without spin–orbit coupling, a narrow gap in r²SCAN+rVV10 of a compound of Sb, Te, Hg or Tl can be too wide as well as too narrow."], "values": {"formation_energy_eV_per_atom": -0.405, "energy_above_hull_meV_per_atom": 31, "cohesive_energy_eV_per_atom": 3.12, "band_gap_eV": 0.84, "gap_is_direct": false, "least_direct_gap_eV": 1.02, "density_g_per_cm3": 5.93, "volume_Å3_per_atom": 29.47, "magnetic_order": "none", "formation_energy_with_spin_orbit_eV_per_atom": -0.404, "band_gap_with_spin_orbit_eV": 0.76, "least_direct_gap_with_spin_orbit_eV": 0.94, "dimensions_of_bonding": 2, "is_polar": true, "nearest_neighbours_Å": {"In–Se": 2.6, "In–Sb": 2.83, "Sb–Sb": 2.84}, "neighbours": {"In1": "4 Se (2 at 2.69 and 2 at 3.50 Å) and 2 Sb at 2.86 and 2.88 Å [InSe₄, all to one side, with angles of 72, 93, 100 and 163°]", "In2": "3 Se (2 at 2.60 and 1 at 2.64 Å) and 1 Sb at 2.83 Å [InSe₃Sb tetrahedron, angles 101 to 117°]", "Sb1": "2 In at 2.83 and 2.88 Å and 2 Sb at 2.84 Å", "Sb2": "2 Sb at 2.84 Å and 1 In at 2.86 Å", "Se1": "3 In (1 at 2.64 and 2 at 2.69 Å) [SeIn₃ trigonal pyramid]", "Se2": "4 In (2 at 2.60 and 2 at 3.50 Å, the nearest two 105° apart)"}, "shortest_distances_of_other_pairs_Å": {"In–In": 3.93}, "lowest_mixture_of_other_formulas": [{"formula": "InSe", "space_group": "R3m", "share_of_atoms": 0.667, "formation_energy_eV_per_atom": -0.654, "structure_is_from": "the Materials Project"}, {"formula": "Sb", "share_of_atoms": 0.333}], "energy_above_that_mixture_meV_per_atom": 31}, "structure": {"cell": {"a": 12.872, "b": 4.129, "c": 7.381, "beta": 115.65}, "sites": [["In", "2a", 0, 0, 0], ["In", "2a", 0.2273, 0, 0.6477], ["Sb", "2a", 0.2315, 0, 0.0343], ["Sb", "2a", 0.8854, 0, 0.2563], ["Se", "2a", 0.4497, 0, 0.7414], ["Se", "2a", 0.6363, 0, 0.4209]], "relaxed_in": "r²SCAN+rVV10", "before_relaxation": {"source": "a calculated one from the Alexandria database", "space_group": "Cm", "cell": {"a": 13.045, "b": 4.179, "c": 7.603, "beta": 116.07}, "sites": [["In", "2a", 0, 0, 0], ["In", "2a", 0.2257, 0, 0.6499], ["Sb", "2a", 0.2321, 0, 0.033], ["Sb", "2a", 0.8871, 0, 0.2539], ["Se", "2a", 0.4487, 0, 0.745], ["Se", "2a", 0.6336, 0, 0.4242]]}}, "notes_on_the_results": {"notes": ["Through its 4 Se, In1 shares edges with 3 In, and corners with 4 In (In–Se–In 95 to 162°). Through its 3 Se, In2 shares an edge with 1 In, and corners with 6 In (In–Se–In 95 to 162°). That count leaves out Sb.", "The strongest bonds, judged by their lengths, form layers, and the shortest contact between those is In–Se at 3.50 Å.", "Another structure of this formula, one from Alexandria in space group Pm, lies 3 meV per atom below the crystal, which counts as a tie, and its volume is about 14% larger.", "No moments survive from a start with parallel spins.", "The band gap is indirect, from a point near k = (0.54, 0, −0.11) to a point near k = (0.59, 0, 0.09). At their nearest, the two edges' k-points lie 0.19 Å⁻¹ apart. The least direct gap lies at a point near k = (0.67, 0, −0.07). Here k is in the reciprocal axes of the conventional cell."]}, "run_times": {"relaxation_and_ground_state": ["The learned potential PET-MAD, first guess at the structure, which DFT may not use (6 atoms): 14 s on 4 vCPUs (Intel Xeon).", "r²SCAN+rVV10 single point, 2 runs (6 atoms): 7 s (36 k-points) and 17 s (60 k-points, spin-polarised) on 4 vCPUs (AMD EPYC).", "r²SCAN+rVV10 relaxation (6 atoms, 60 k-points, 8 steps): 19 s on 4 vCPUs (AMD EPYC).", "r²SCAN+rVV10 relaxation (6 atoms, 200 k-points, 7 steps): 27 s on 16 vCPUs (AMD EPYC).", "r²SCAN+rVV10 single point with band energies, 3 runs (6 atoms, 60 k-points): from 12 s (bands at 34 k-points) to 20 s (bands at 106 k-points) on 4 vCPUs (AMD EPYC), summing to 44 s.", "r²SCAN+rVV10+SOC single point with band energies (6 atoms, 36 k-points, bands at 12 k-points): 10 s on 16 vCPUs (AMD EPYC).", "Together these used 17 vCPU-minutes."]}}